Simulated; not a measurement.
{"formula": "CaCu3Cr2Sb2O12", "space_group": "Pn-3", "property": "electronic permittivity and Born charges", "method": {"name": "HSE06 perturbation theory, with the ions held, on the structure from r²SCAN+U (U = 1 eV on Cr), in its magnetic order", "program": "dft", "known_error": "In our tests of HSE06 on 15 magnetic insulators, beside four in which it gave no value or didn't finish, the electronic permittivity was typically 6% from the measured one, and no crystal's mean error was much over 10%, except in two compounds of Eu, whose values were 20 and 51% too high."}, "notes": ["The indices and the reflectance, at normal incidence, hold well below the gap and above the vibrations, and the polarisability is by Clausius and Mossotti's relation.", "Tensors have x along a and y in the plane of a and b, and a Born tensor is that of the atom at its site's listed position, with a row for each direction of the field.", "The structure's stability wasn't tested in HSE06.", "The values leave out spin–orbit coupling.", "The remaining notes are on the crystal's structure and ground state.", "r²SCAN binds monovalent Cu in oxides too weakly against divalent Cu and the metal, by about 0.1 eV for each Cu atom in our test against measurement. So it makes Cu₂O unstable against CuO and Cu, though the real one is stable.", "r²SCAN+U can choose the wrong magnetic order, or give one to a crystal that really has none."], "caution": "Some of these results are doubtful; see the notes after them.", "structure": {"origin_choice": 2, "cell": {"a": 7.458}, "sites": [["Ca", "2a", 0.25, 0.25, 0.25], ["Cu", "6d", 0.25, 0.75, 0.75], ["Cr", "4b", 0, 0, 0], ["Sb", "4c", 0.5, 0.5, 0.5], ["O", "24h", 0.0542, 0.5737, 0.7504]], "relaxed_in": "r²SCAN+U (U = 1 eV on Cr)", "starting_structure": "a calculated one from the Open Quantum Materials Database"}, "values": {"electronic_permittivity": 4.6, "refractive_index": 2.14, "principal_refractive_indices": [2.145, 2.145, 2.145], "birefringence": 0.0, "reflectance_below_the_gap": 0.133, "electronic_polarisability_Å3_per_formula_unit": 27.0, "electronic_permittivity_tensor": [[4.6, 0, 0], [0, 4.6, 0], [0, 0, 4.6]], "born_charges_e": [{"site": "Ca", "mean": 2.54}, {"site": "Cu", "mean": 2.07, "tensor": [[2.59, 0, 0], [0, 2.33, 0], [0, 0, 1.29]]}, {"site": "Cr", "mean": 3.43, "tensor": [[3.43, -0.11, 0.22], [0.22, 3.43, -0.11], [-0.11, 0.22, 3.43]]}, {"site": "Sb", "mean": 5.16, "tensor": [[5.16, -0.09, 0.06], [0.06, 5.16, -0.09], [-0.09, 0.06, 5.16]]}, {"site": "O", "mean": -2.16, "tensor": [[-1.77, -0.29, 0], [-0.22, -1.73, -0.05], [-0.03, -0.06, -2.98]]}]}, "ground_state": {"method": "r²SCAN+U", "program": "dft", "energy_above_hull_meV_per_atom": 12, "magnetic_order": "ferrimagnetic"}, "notes_on_the_results": {"notes": ["Where the gap without exact exchange is narrow or closed, as it is here, HSE06's electronic permittivity can be far off.", "The remaining notes are on the crystal's structure and ground state.", "The crystal has moments on Cu, which has no U, and in our tests on such compounds the gap in r²SCAN+U was typically a third of HSE06's."]}, "run_times": {"this_property": ["HSE06 single point (40 atoms, 3×3×3 k-mesh, spin-polarised): 81 s on 16 vCPUs (Intel Xeon).", "HSE06 DFPT permittivity and Born charges with their ground state (40 atoms, 3×3×3 k-mesh, further k-points of its own for the field's response, spin-polarised): 20 min on 32 vCPUs (Intel Xeon).", "Together these used 11 vCPU-hours."]}}